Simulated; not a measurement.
{"formula": "CaCo2(PO4)2", "space_group": "P-1", "property": "magnetic ordering temperature, exchange couplings and magnons", "method": {"name": "r²SCAN+U (U = 2.3 eV on Co) fit to collinear orders' energies, with a classical Monte Carlo", "program": "The DFT code and UppASD 6.0.2", "known_error": "On oxides and fluorides with a U it was mostly too low, and came within a quarter of the measured ordering temperature for 7 of 9 in our first test but only 1 of 11 in a second, where it gave 0.1 to 2 times the measured one, and it was far too high for a ferromagnetic iodide."}, "notes": ["These values belong to the calculated collinear order, which may well not be the real one, and another order would have others.", "The couplings are from the energies of collinear orders, with the relaxed crystal held. 25 runs were made, in cells of up to 52 atoms. The k-meshes have 16 to 45 points.", "The model leaves out anisotropy, which can hold a collinear order against a small gain.", "The Curie–Weiss temperature is much rougher than an ordering temperature, and can have the wrong sign where couplings compete.", "A coupling's neighbours are the number of such pairs that an atom of its first site has, on average.", "With the same couplings, quantum spins S would have mean-field and Curie–Weiss temperatures (S + 1)/S times as large as these classical ones.", "With a U the couplings and magnons may still be too strong. Classical spins order too low, which can hide that in the temperature.", "An element's sites are numbered as they come in the structure.", "The remaining notes are on the crystal's structure and ground state.", "In our tests on oxides, the gap in r²SCAN with a U missed measured ones by 0.5 eV on average, and was about as often too wide as too narrow.", "r²SCAN+U can choose the wrong magnetic order, or give one to a crystal that really has none."], "caution": "Some of these results are doubtful; see the notes after them.", "values": {"curie_temperature_K": null, "mean_field_temperature_K": null, "curie_weiss_temperature_K": 1.1, "model_keeps_the_order": false, "magnon_bandwidth_meV": null, "mean_spins_with_what_they_induce_μB": {"Co1": 3.0, "Co2": 3.0}, "chief_couplings": [{"pair": "Co2–Co2", "distance_Å": 3.05, "neighbours": 1, "spins": "parallel", "J_meV": 4.64}, {"pair": "Co2–Co2", "distance_Å": 4.85, "neighbours": 1, "spins": "parallel", "J_meV": -0.03}, {"pair": "Co2–Co2", "distance_Å": 4.98, "neighbours": 2, "spins": "parallel", "J_meV": -0.31}, {"pair": "Co1–Co2", "distance_Å": 3.38, "neighbours": 1, "spins": "opposed", "J_meV": -1.06}, {"pair": "Co1–Co2", "distance_Å": 4.59, "neighbours": 1, "spins": "opposed", "J_meV": -0.09}, {"pair": "Co1–Co2", "distance_Å": 5.05, "neighbours": 1, "spins": "opposed", "J_meV": -0.19}, {"pair": "Co1–Co2", "distance_Å": 5.11, "neighbours": 1, "spins": "opposed", "J_meV": -0.27}, {"pair": "Co1–Co2", "distance_Å": 5.32, "neighbours": 1, "spins": "opposed", "J_meV": 0.1}, {"pair": "Co1–Co1", "distance_Å": 4.6, "neighbours": 1, "spins": "parallel", "J_meV": -0.33}, {"pair": "Co1–Co1", "distance_Å": 4.98, "neighbours": 2, "spins": "parallel", "J_meV": -0.06}, {"pair": "Co1–Co1", "distance_Å": 5.36, "neighbours": 1, "spins": "parallel", "J_meV": 0.04}]}, "structure": {"cell": {"a": 4.979, "b": 8.469, "c": 8.99, "alpha": 113.88, "beta": 102.62, "gamma": 94.56}, "sites": [["Ca", "2i", 0.2252, 0.2327, 0.0563], ["Co", "2i", 0.1582, 0.4203, 0.7153], ["Co", "2i", 0.3742, 0.1088, 0.4128], ["P", "2i", 0.1114, 0.7831, 0.696], ["P", "2i", 0.3149, 0.7059, 0.1772], ["O", "2i", 0.0073, 0.381, 0.2891], ["O", "2i", 0.0067, 0.3313, 0.8558], ["O", "2i", 0.0341, 0.9418, 0.8278], ["O", "2i", 0.0543, 0.2272, 0.4785], ["O", "2i", 0.3826, 0.7516, 0.0421], ["O", "2i", 0.4263, 0.7944, 0.71], ["O", "2i", 0.4353, 0.8667, 0.3549], ["O", "2i", 0.4345, 0.5499, 0.1948]], "relaxed_in": "r²SCAN+U (U = 2.3 eV on Co)", "starting_structure": "a guess, made by putting other elements into another crystal's structure, and relaxing or resizing it with learned potentials"}, "ground_state": {"method": "r²SCAN+U", "program": "dft", "energy_above_hull_meV_per_atom": 0, "magnetic_order": "ferrimagnetic"}, "notes_on_the_results": {"notes": ["They are fitted to E = −Σ J e·e over pairs of unit vectors, so a positive J favours parallel spins. There are 16 couplings, out to 6.4 Å, which take in those of longer bonds. Of the couplings, 5 are too small to tell from none, and taken as none. The fit misses the energies by 0.01 meV per spin, where those energies span 4.1 meV per spin. One of the orders lies 0.54 meV per spin below the calculated order.", "All of one atom's couplings add up to: Co1 +1.09, Co2 +5.51 meV. In such a sum each counts as positive where it favours this order. In the model, parallel spins lie 1.5 meV per spin above this order, with the structure held.", "Cooled in UppASD, the model ends in another collinear order, 0.56 meV per spin below this order. That gain is 25.3% of the cooled state's energy. In that state the Co1–Co1 pairs at 4.60 Å that are parallel in this order have a mean cosine of −1.00, and the Co2–Co2 pairs at 4.98 Å that are parallel in this order have a mean cosine of −1.00.", "In a classical Monte Carlo (UppASD) the cooled state orders at 5.2 K, against 22 K in mean field. Since that state isn't the collinear order that was calculated, neither of its temperatures is given as a value.", "The remaining notes are on the crystal's structure and ground state.", "Its opposed Co moments are equal, as in an antiferromagnet, and it counts as ferrimagnetic only because no symmetry relates their sites."]}, "run_times": {"this_property": ["r²SCAN+U single point, 25 runs (spin-polarised): from 15 s (26 atoms, 45 k-points) to 48 s (52 atoms, 3×3×3 k-mesh) on 16 vCPUs, summing to 11 min.", "UppASD, classical Heisenberg Monte Carlo temperature scan with the model's ground state (4 spins and 18 couplings per cell, supercells of some thousands of spins): 29 s on 16 vCPUs (Intel Xeon).", "Together these used 3.1 vCPU-hours."]}}